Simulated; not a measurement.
{"formula": "RbPb2LaCl8", "space_group": "Pmmm", "property": "relaxed structure and formation energy", "method": {"name": "r²SCAN+rVV10", "program": "dft"}, "notes": ["A learned potential took the relaxation's first steps, and DFT finished it. No distortion of lower symmetry was looked for, except any that an order of spins or orbitals brings, so the crystal may be unstable against one.", "The values with spin–orbit coupling rest on a further run, with no atom moved. All the others leave it out. In our tests on four compounds of Pb, formation energies lay 0.12 eV per atom below measured enthalpies on average without the coupling, and 0.03 below with it.", "The hull is built from a list of measured and predicted phases of these elements, in the same method. Most of those were relaxed by a learned potential and then loosely by DFT, which in a few left the potential's cell as it was.", "Without spin–orbit coupling, which lowers free atoms of Tl, Pb, Bi and Po, the cohesive energy is too high.", "A label such as Cl1 counts that element's sites, in the structure's order.", "The formation energy is relative to bcc Rb, fcc Pb, double hcp La and Cl₂ molecules.", "Our list of phases has no other structure of this formula, so none was compared.", "Without spin–orbit coupling, the gap in r²SCAN+rVV10 of a halide of Tl or Pb is typically about 10% too narrow.", "With spin–orbit coupling a gap in r²SCAN+rVV10 is usually too narrow, so it needn't be nearer the real one than the gap without."], "caution": "Some of these results are doubtful; see the notes after them.", "structure": {"cell": {"a": 5, "b": 7.106, "c": 9.829}, "sites": [["Rb", "1a", 0, 0, 0], ["Pb", "2t", 0.5, 0.5, 0.2367], ["La", "1c", 0, 0, 0.5], ["Cl", "2o", 0.5, 0.2697, 0], ["Cl", "2p", 0.5, 0.2296, 0.5], ["Cl", "4u", 0, 0.256, 0.2717]], "relaxed_in": "r²SCAN+rVV10", "before_relaxation": {"source": "a calculated one from the Alexandria database", "space_group": "P2/m", "cell": {"a": 6.719, "b": 9.136, "c": 6.968, "beta": 90.83}, "sites": [["Rb", "1a", 0, 0, 0], ["Pb", "2l", 0.5, 0.2461, 0.5], ["La", "1b", 0, 0.5, 0], ["Cl", "2m", 0.2809, 0, 0.6305], ["Cl", "2n", 0.2574, 0.5, 0.6799], ["Cl", "4o", 0.2368, 0.2815, 0.1658]]}}, "values": {"formation_energy_eV_per_atom": -2.032, "energy_above_hull_meV_per_atom": 57, "cohesive_energy_eV_per_atom": 3.85, "band_gap_eV": 3.76, "gap_is_direct": true, "least_direct_gap_eV": 3.76, "density_g_per_cm3": 4.39, "volume_Å3_per_atom": 29.1, "magnetic_order": "none", "formation_energy_with_spin_orbit_eV_per_atom": -1.978, "band_gap_with_spin_orbit_eV": 3.29, "least_direct_gap_with_spin_orbit_eV": 3.29, "dimensions_of_bonding": 3, "is_polar": false, "nearest_neighbours_Å": {"Pb–Cl": 2.84, "La–Cl": 2.89, "Rb–Cl": 3.15}, "neighbours": {"Rb": "8 Cl (4 at 3.15 and 4 at 3.23 Å) [RbCl₈ cube]", "Pb": "8 Cl (2 at 2.84, 4 at 3.06 and 2 at 3.22 Å) [PbCl₈ cube]", "La": "8 Cl (4 at 2.89 and 4 at 2.99 Å) [LaCl₈ cube]", "Cl1": "2 Pb at 2.84 Å (110° apart) and 2 Rb at 3.15 Å", "Cl2": "2 La at 2.99 Å and 2 Pb at 3.22 Å", "Cl3": "1 La at 2.89 Å, 2 Pb at 3.06 Å and 1 Rb at 3.23 Å"}, "lowest_mixture_of_other_formulas": [{"formula": "RbPb2Cl5", "space_group": "P2_1/c", "share_of_atoms": 0.667, "formation_energy_eV_per_atom": -1.698, "structure_is_by_analogy": true}, {"formula": "LaCl3", "space_group": "P6_3/m", "share_of_atoms": 0.333, "formation_energy_eV_per_atom": -2.871, "structure_is_from": "the Materials Project"}], "energy_above_that_mixture_meV_per_atom": 57}, "notes_on_the_results": {"notes": ["The crystal's relaxation moved far from the starting structure.", "The crystal's relaxation began in space group P2/m with 12 atoms in the primitive cell, and ended within 0.03 Å of the higher symmetry of space group Pmmm.", "Through its 8 Cl, Pb shares edges with 4 Pb and 4 La. Through its 8 Cl, La shares edges with 8 Pb and 2 La. That count leaves out Rb.", "No moments survive from a start with parallel spins.", "The band gap is direct, at the zone-boundary point k = (0, 0.5, 0). Here k is in the reciprocal axes of the conventional cell."], "on_the_method": {"known_error": "On compounds with a large volume per atom in our tests, it missed measured formation enthalpies by 0.06 eV per atom and volumes by 1.7% on average. Its competing phases and elements may have used any of our builds. Put on one zero, their energies agreed within 0.13 meV per atom in nine of ten, but about one magnetic run in fifty ended in another state."}}, "run_times": {"relaxation_and_ground_state": ["The learned potential PET-MAD, first guess at the structure, which DFT may not use (12 atoms): 12 s on 4 vCPUs (Intel Xeon).", "r²SCAN+rVV10 single point, 2 runs (12 atoms): 10 s (16 k-points) and 18 s (24 k-points, spin-polarised) on 4 vCPUs (Intel Xeon).", "r²SCAN+rVV10 relaxation, 3 runs (12 atoms): from 13 s (36 k-points, 5 steps) to 17 s (24 k-points, 12 steps) on 16 vCPUs (Intel Xeon), summing to 44 s.", "r²SCAN+rVV10 single point with band energies (12 atoms, 36 k-points, bands at 75 k-points): 16 s on 16 vCPUs (Intel Xeon).", "r²SCAN+rVV10 single point with band energies (12 atoms, 36 k-points, bands at 5 k-points): 15 s on 4 vCPUs (Intel Xeon).", "r²SCAN+rVV10+SOC single point with band energies, 2 runs (12 atoms, 16 k-points): 21 s (bands at 12 k-points) and 23 s (with a search for the band edges over many further k-points) on 16 vCPUs (Intel Xeon).", "Together these used 31 vCPU-minutes."]}}